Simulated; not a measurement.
{"material": "amorphous Sb₃₆Ge₈Te₅₆", "nominal_atomic_percent": {"Ge": 8.0, "Sb": 36.0, "Te": 56.0}, "how_its_cells_were_made": "A learned potential (a NEP) cooled 6 melts of about 100 atoms (starting temperature 1200 K) at 0.7 to 6.3 K/ps, under 0.3 GPa, and another, PET-MAD, annealed them. VASP, in r²SCAN+rVV10 without spin, then relaxed each glass's atoms and volume at 0 K. The melts were cooled under a load, which was chosen to bring six trial glasses near their measured densities. So fast a quench leaves more disorder than a real glass has, and the composition may really crystallise or unmix.", "remarks": ["Some of these results are doubtful; see the notes after them."], "cells": 5, "density": {"method": "The volume that VASP's r²SCAN+rVV10 gave after the learned potential's quench.", "known_error": "It was about 4% under the measured density in 32 chalcogenide glasses and films.", "g_per_cm3": 5.8}, "thermal_conductivity": {"method": "Calculated by the harmonic theory of Allen and Feldman, in r²SCAN+rVV10 without spin, by our plane-wave PAW DFT code. That relaxed each cell's atoms again at its volume, to 0.003 eV/Å, and found its force constants by perturbation theory, at 300 eV and Γ. They were interpolated to 4×4×4 wavevectors, with the long-ranged forces of the Born charges. Those forces are left out in cells 1, 2, 3 and 5, where the filled and empty levels at that k-point, which may be a defect's, lie within 0.5 eV, and the levels there are smeared by 0.05 eV. A mode's diffusivity sums its couplings to the others by the heat flux, and we gave that sum's delta function a Gaussian's standard deviation of 0.26 to 0.27 meV, which is four spacings of the lower half of the modes. The modes have Bose–Einstein statistics, and the structure is frozen at every temperature. Anharmonicity, the long free paths of sound waves, any electrons' heat and a film's interfaces are left out.", "known_error": "It usually reads low, and it failed its check on changes. For about 35 chalcogenide glasses and films at room temperature, it gave a median of about 0.75 of the measured value, and 0.6 to 1.15 for eight in ten. Most bulk selenides read about 0.7, as did Ge₂Sb₂Te₅, the best-measured film, while one laboratory's films and two Te-rich glasses mostly read high. It followed the changes among bulk Ge–Ga–Se glasses, but among like tellurides it did worse than assuming none. Other temperatures are unchecked, and many such glasses soften or crystallise below 600 K.", "numerical_tests": "In tests on about ten chalcogenide cells, another k-point moved the value at 300 K by up to 4%, and the recommended 500 eV by about 1% at most. Leaving out the Born charges' forces lowered it by 2 to 6%. VASP's force constants, with our own sum, gave 7% more in one cell. Twice the atoms moved GeSe₂'s by −1 ± 3%.", "cautions": ["Some of these results are doubtful; see the notes after them."], "at_300_k_w_per_m_k": 0.154, "its_standard_error_over_the_cells": 0.006, "by_cell_at_300_k_w_per_m_k": {"1": 0.163, "2": 0.168, "3": 0.156, "4": 0.148, "5": 0.136}, "thermal_diffusivity_at_300_k_mm2_per_s": 0.132, "by_temperature_w_per_m_k": {"100 K": 0.145, "150 K": 0.15, "200 K": 0.153, "250 K": 0.154, "300 K": 0.154, "400 K": 0.155, "500 K": 0.155, "600 K": 0.155}, "notes_on_the_results": {"cautions": ["In cell 2, some interpolated modes away from Γ are imaginary, and are left out."]}}, "minimum_thermal_conductivity": {"method": "Cahill and Pohl's formula, for comparison, with the speeds of sound from Voigt's averages of VASP's r²SCAN+rVV10 elastic constants. For those a learned potential proposed how the ions follow a strain.", "known_error": "It reads high. For about 35 chalcogenides, the value at 300 K was a median 1.3 times the measured one, and 1.1 to 2.1 for eight in ten. Such cells' Young's moduli average about 14% under the measured ones, so the speeds are probably a little low.", "longitudinal_and_transverse_speeds_km_per_s": [2.24, 1.2], "at_300_k_w_per_m_k": 0.24, "at_high_temperature_w_per_m_k": 0.24}, "thermodynamics": {"method": "Our harmonic sums over the same r²SCAN+rVV10 modes of our DFT code, at constant volume.", "known_error": "They weren't checked against measurements. They leave out anharmonicity, expansion, the glass transition and the configurational entropy.", "heat_capacity_j_per_g_k": {"100 K": 0.172, "150 K": 0.189, "200 K": 0.196, "250 K": 0.2, "300 K": 0.201, "400 K": 0.203, "500 K": 0.204, "600 K": 0.205}, "vibrational_entropy_at_300_k_j_per_k_and_mole_of_atoms": 49.8, "zero_point_energy_mev_per_atom": 17.6}, "vibrations": {"method": "Our sums over the same harmonic r²SCAN+rVV10 modes and Allen–Feldman diffusivities of our DFT code, with the cells pooled. A participation ratio is 1 where all atoms share a mode's energy equally.", "known_error": "They weren't checked against measurements. In four cells of various glasses, VASP's wavenumbers agreed within about 5 cm⁻¹ (root mean square). So small a cell describes the lowest band poorly, and overstates a localised mode's participation ratio.", "columns": ["per cent of the modes", "their mean diffusivity in mm²/s", "per cent of the conductivity at 300 K", "their mean participation ratio at Γ", "per cent of the infrared intensity at Γ, by the Born charges of cell 4"], "by_wavenumber_per_cm": {"0 to 20": [3.6, 0.508, 14.1, 0.44, 0.9], "20 to 40": [13.1, 0.271, 27.3, 0.51, 4.5], "40 to 60": [16.9, 0.187, 24.5, 0.5, 7.4], "60 to 80": [15.6, 0.132, 15.8, 0.45, 14.1], "80 to 100": [9.2, 0.082, 5.8, 0.29, 15.9], "100 to 120": [6.5, 0.055, 2.7, 0.17, 18.1], "120 to 140": [9.1, 0.057, 3.9, 0.24, 17.1], "140 to 160": [12.5, 0.048, 4.5, 0.25, 10.6], "160 to 180": [8.2, 0.022, 1.3, 0.14, 4.7], "180 to 200": [2.1, 0.004, 0.1, 0.03, 1.7], "200 to 220": [2.1, 0.003, 0.0, 0.03, 1.6], "220 to 240": [1.1, 0.001, 0.0, 0.02, 3.3]}}, "notes_on_the_results": {"remarks": ["4 of the 6 melts showed Bragg peaks at first, and ended amorphous only when cooled again, faster.", "1 of the 6 melts ended with crystallites or stacked layers, and is left out."]}, "run_times": ["r²SCAN+rVV10 relaxation, perturbation theory and Allen–Feldman sums in our DFT code, 4 runs (100 atoms): 2,674 to 3,049 s each on 16 vCPUs (AMD EPYC).", "r²SCAN+rVV10 relaxation, perturbation theory with a field and Allen–Feldman sums in our DFT code (100 atoms): 3,191 s on 16 vCPUs (AMD EPYC)."]}